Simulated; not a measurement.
{"formula": "Cs2PbFeBr6", "space_group": "Immm", "property": "refractive index and optical absorption", "method": {"name": "r²SCAN+U+rVV10 by independent particles, moved to HSE06's gap, without excitons, local fields, phonons or spin–orbit coupling", "program": "dft", "known_error": "We have no test on magnets, and in our tests on 54 other crystals with direct gaps over 1.2 eV, it missed the refractive index measured below the gap by 3% on average."}, "notes": ["In a magnet one shift for all transitions is crude, and those within an ion's own shell, which colour many such crystals, are missing. If p, d or f levels of Pb form a band edge, spin–orbit coupling mixes them, which can brighten a weak or forbidden transition, though not one that parity forbids, and can shrink the spread between polarisations.", "Spin–orbit coupling, which is left out, narrows the band gap by an estimated 0.21 eV, and may move the onsets by as much.", "The onsets share the error of HSE06's gap. In our tests on 44 magnetic insulators of 3d metals, HSE06 missed the measured gap, mostly an edge of absorption, by 0.7 eV on average, and was usually too wide.", "The remaining notes are on the crystal's structure and ground state.", "In our tests on five chlorides and bromides, the gap in r²SCAN with a U was up to 1.5 eV too narrow.", "With spin–orbit coupling a gap in r²SCAN+U+rVV10 is usually too narrow, so it needn't be nearer the real one than the gap without.", "r²SCAN+U+rVV10 can choose the wrong magnetic order, or give one to a crystal that really has none.", "With a U, an order of the d orbitals can distort a crystal far more than it really does."], "caution": "Some of these results are doubtful; see the notes after them.", "values": {"refractive_index_at_long_wavelengths": 1.98, "electronic_permittivity": 3.94, "refractive_index_at_589_nm": 2.07, "refractive_index_at_589_nm_by_polarisation": {"along a": 2.08, "along b": 2.07, "along c": 2.07}, "abbe_number": 15, "onset_of_direct_absorption_at_1_per_μm_eV": 3.38, "onset_above_band_gap_eV": 0.12, "onset_of_direct_absorption_at_10_per_μm_eV": 3.75, "direct_absorption_at_589_nm_per_μm": 0, "efficiency_of_an_ideal_solar_cell_0.5_μm_thick_by_direct_absorption_percent": 1.7}, "structure": {"cell": {"a": 7.851, "b": 7.894, "c": 11.182}, "sites": [["Cs", "4i", 0, 0, 0.2506], ["Pb", "2b", 0, 0.5, 0.5], ["Fe", "2d", 0.5, 0, 0.5], ["Br", "4j", 0.5, 0, 0.2636], ["Br", "8n", 0.2346, 0.2649, 0]], "relaxed_in": "r²SCAN+U+rVV10 (U = 2.5 eV on Fe)", "starting_structure": "a calculated one from the Alexandria database"}, "ground_state": {"method": "r²SCAN+U+rVV10", "program": "dft", "energy_above_hull_meV_per_atom": 30, "magnetic_order": "antiferromagnetic"}, "notes_on_the_results": {"notes": ["Every transition is moved up by 0.54 eV, which makes the least direct gap 3.35 eV, as in HSE06. The band gap in HSE06 is 3.26 eV, and without phonons nothing is absorbed between the two.", "The transition across r²SCAN+U+rVV10's least direct gap is weak: its Kane energy 2|p|²/m is 0.41 eV, as a mean over polarisations (0.00 along a, 0.29 along b and 0.93 along c). The first transition at that point whose mean Kane energy is 1 eV or more lies 1.04 eV higher.", "Some polarisation reaches 1 per μm at 3.35 eV, and at 3.44 eV all of them do, a spread of 0.09 eV. By axis, it is first reached at 3.44 eV along a, 3.40 eV along b and 3.35 eV along c.", "Up to 10 eV, the mean ε₂, smoothed by 0.1 eV, has peaks of 4.5 at 4.7 eV, 4.3 at 5.4 eV and 4.2 at 8.4 eV.", "The order of its spins splits polarisations that the given structure makes alike, so the spread of the onsets is unsure, and the birefringence may owe something to that order.", "The remaining notes are on the crystal's structure and ground state.", "The crystal's structure is within 0.1 Å of space group Fm-3m.", "The crystal's relaxation began in space group Fm-3m with 10 atoms in the primitive cell, and didn't keep that symmetry."]}, "run_times": {"this_property": ["HSE06 single point with band energies (20 atoms, 15 k-points, bands at 7 k-points, spin-polarised): 49 s on 32 vCPUs (Intel Xeon).", "r²SCAN+U+rVV10 single point with independent-particle optics (20 atoms, 64 k-points, 218 bands, k·p interpolation between the k-points, spin-polarised): 58 s on 16 vCPUs (AMD EPYC).", "r²SCAN+U+rVV10 single point with independent-particle optics (20 atoms, 64 k-points, 1 k-point for the optics, 58 empty bands, spin-polarised): 71 s on 16 vCPUs (Intel Xeon).", "Together these used 61 vCPU-minutes."]}}